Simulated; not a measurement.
{"formula": "CuMnF6", "space_group": "R-3", "property": "band gap and magnetic moments under pressure", "method": {"name": "r²SCAN+U (U = 1.7 eV on Mn), from cells of slightly less and more volume with the shape and atoms relaxed, at 0 K", "program": "dft", "known_error": "In our tests of r²SCAN on nine mostly stiff crystals without moments, the gap's dE/d ln V was on average 1.0 eV from the measured one and its dE/dP 7 meV per GPa, though a soft crystal's error per GPa can be many times that, and those tests say nothing of a magnet's slopes."}, "notes": ["The remaining notes are on the crystal's structure and ground state.", "r²SCAN+U can choose the wrong magnetic order, or give one to a crystal that really has none."], "caution": "Some of these results are doubtful; see the notes after them.", "structure": {"cell": {"a": 4.905, "c": 13.254}, "sites": [["Cu", "3a", 0, 0, 0], ["Mn", "3b", 0, 0, 0.5], ["F", "18f", 0.0174, 0.3787, 0.2462]], "relaxed_in": "r²SCAN+U (U = 1.7 eV on Mn)", "starting_structure": "a calculated one from the Alexandria database"}, "values": {"gap_slope_with_pressure_meV_per_GPa": 29.9, "gap_slope_with_log_volume_eV": -1.07, "least_direct_gap_slope_with_log_volume_eV": -0.23, "log_moment_slope_with_log_volume": 0.08, "hydrostatic_bulk_modulus_GPa": 35.9}, "ground_state": {"method": "r²SCAN+U", "program": "dft", "energy_above_hull_meV_per_atom": 0, "band_gap_eV": 0.51, "magnetic_order": "antiferromagnetic", "kind_of_order_is_decided_in_this_method": false}, "notes_on_the_results": {"notes": ["With 2% less and more volume (steps of 0.02 in ln V), and the shape and atoms relaxed, in the same magnetic order, the pressure changes by +0.77 and −0.67 GPa, which is a bulk modulus of 35.9 GPa. Each 1% of volume changes a by 0.51% and c by −0.02%.", "The r²SCAN+U gap changes by +21 meV when squeezed and by −22 meV when stretched, so dE/d ln V is −1.07 eV and dE/dP is 29.9 meV per GPa.", "The least direct gap changes by +4 meV when squeezed and by −5 meV when stretched, so its dE/d ln V is −0.23 eV and its dE/dP is 6.3 meV per GPa.", "The integral of the spin density's size, which is 0.53 μB per atom, changes by −0.16% when squeezed and by +0.16% when stretched, so d ln m/d ln V is 0.08.", "A slope of under 1 eV in the volume is within the method's error, so even its sign is unsure.", "The remaining notes are on the crystal's structure and ground state.", "The magnetic order is undecided, since the lowest states are too close to rank with confidence.", "In its magnetic order, a distortion strains the crystal by up to 2.5% and shifts atoms by up to 0.06 Å, which is averaged out in the structure that is given.", "The crystal has moments on Cu, which has no U, and in our tests on such compounds the gap in r²SCAN+U was typically a third of HSE06's."]}, "run_times": {"this_property": ["r²SCAN+U relaxation in a fixed cell, 11 runs (32 atoms, 100 k-points, spin-polarised): from 50 s (2 steps) to 99 s (5 steps) on 16 vCPUs (AMD EPYC), summing to 14 min.", "r²SCAN+U single point with band energies, 3 runs (32 atoms, 100 k-points, spin-polarised): from 37 s (bands at 50 k-points) to 52 s (bands at 56 k-points) on 16 vCPUs (AMD EPYC), summing to 2.2 min.", "Together these used 4.2 vCPU-hours."]}}